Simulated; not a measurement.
{"formula": "TlIn2VCl6", "space_group": "P2_1/c", "property": "Bader charges", "method": {"name": "r²SCAN+U+rVV10 (U = 1 eV on V), with Bader's analysis of the density", "program": "our DFT code", "known_error": "In our tests on over 100 crystals, our DFT code's and VASP's mean charges of an element differed by 0.01 e in the median, and by about 0.3 e at most, in perchlorates, where our DFT code's match a calculation with all the electrons."}, "notes": ["A Bader charge is not an oxidation state: in a salt it's usually smaller, and in an alloy it also counts how the atoms share the space.", "Our own script averages the atoms' charges, and gives any maximum of the density on a bond between two like atoms of a non-metal or metalloid to those atoms.", "The values leave out spin–orbit coupling.", "The remaining notes are on the crystal's structure and ground state.", "In our tests on five chlorides and bromides, the gap in r²SCAN with a U was up to 1.5 eV too narrow.", "r²SCAN+U+rVV10 can choose the wrong magnetic order, or give one to a crystal that really has none."], "caution": "The crystal's structure or ground state is in some doubt; see the notes after the results.", "values": {"mean_charges_e": {"Tl": 0.73, "In": 0.83, "V": 1.76, "Cl": -0.69}, "mean_basin_volumes_Å3": {"Tl": 31.9, "In": 28.1, "V": 9.4, "Cl": 28.6}}, "structure": {"cell": {"a": 6.553, "b": 8.415, "c": 11.097, "beta": 118.37}, "sites": [["Tl", "2a", 0, 0, 0], ["In", "4e", 0.2016, 0.0753, 0.7503], ["V", "2d", 0.5, 0, 0.5], ["Cl", "4e", 0.1669, 0.1427, 0.4777], ["Cl", "4e", 0.2662, 0.7306, 0.9037], ["Cl", "4e", 0.4236, 0.092, 0.2773]], "relaxed_in": "r²SCAN+U+rVV10 (U = 1 eV on V)", "starting_structure": "a calculated one from the Alexandria database"}, "ground_state": {"method": "r²SCAN+U+rVV10", "program": "our DFT code", "energy_above_hull_meV_per_atom": 89, "magnetic_order": "antiferromagnetic", "kind_of_order_is_decided_in_this_method": false}, "notes_on_the_results": {"notes": ["The remaining notes are on the crystal's structure and ground state.", "The magnetic order is undecided, since the lowest states are too close to rank with confidence.", "The gap depends on the order: in r²SCAN+U+rVV10 and on the same k-points, another state, with a net moment of 2.0 μB per formula unit, has a gap that is 0.15 eV narrower."]}, "run_times": {"this_property": ["Our DFT code, r²SCAN+U+rVV10 single point with Bader charges (40 atoms, 36 k-points, spin-polarised): 54 s on 16 vCPUs (AMD EPYC)."]}}